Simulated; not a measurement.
{"formula": "KAsF6", "space_group": "R-3", "property": "surface energy and band edges", "of": {"face": "(1 4 -5 0)", "termination": "F, with F at 0.17 Å, F at 1.13 Å and KAs at 1.30 Å beneath it as cut"}, "method": {"name": "r²SCAN on a slab, with HSE06 for the band edges that are marked so", "program": "dft", "known_error": "In our tests on ten faces, ionisation energies were on average 0.4 eV off in HSE06 and 0.8 in r²SCAN, and up to 1.1 and 1.7 too low (MgO), and seven faces' affinities 0.3 and 0.4 eV off on average, and up to 0.9 and 1.2; the surface energy is untested."}, "notes": ["The band edges are the crystal's own, and leave out the face's states in the gap.", "The cut isn't flat, but goes round some atoms.", "The cut breaks 15.0 K–F (2.86 Å) bonds per nm², for the two new faces together.", "The slab is bare and stoichiometric. A learned potential (PET-OMat) chose its cut and starting positions, from which r²SCAN relaxed it, with its middle held. A reconstruction may have been missed.", "The remaining notes are on the crystal's structure and ground state.", "The gap of a halide in r²SCAN is typically 25 to 35% too narrow, by our tests."], "caution": "Some of these results are doubtful; see the notes after them.", "structure": {"cell": {"a": 7.303, "c": 7.17}, "sites": [["K", "3a", 0, 0, 0], ["As", "3b", 0, 0, 0.5], ["F", "18f", 0.0682, 0.2181, 0.6421]], "relaxed_in": "r²SCAN", "starting_structure": "a measured one from the Crystallography Open Database", "slab": {"atoms": 96, "thickness_A": 16.6, "surface_cell": {"a": 7.17, "b": 11.41, "gamma": 77.9}}}, "values": {"surface_energy_J_per_m2": 0.14, "ionisation_energy_eV": 10.24, "electron_affinity_eV": 3.69, "ionisation_energy_hse06_eV": 11.46, "electron_affinity_hse06_eV": 3.31, "gap_at_face_eV": 6.31, "filled_surface_states_above_valence_top_eV": 0.24, "tensile_surface_stress_averaged_over_directions_N_per_m": 0.2, "outer_atoms_move_out_from_slab_middle_A": {"F": 0.01}}, "ground_state": {"method": "r²SCAN", "program": "dft", "energy_above_hull_meV_per_atom": 0, "magnetic_order": "none"}, "notes_on_the_results": {"notes": ["The face is weakly bound and r²SCAN lacks long-range dispersion forces, so its surface energy may be too low.", "The gap is wider than any in our tests, so the band edges may be off by more than in those."]}, "run_times": {"this_property": ["The learned potential PET-OMat, first guess at the structure, which DFT may not use (8 atoms): 11 s on 4 vCPUs (AMD EPYC).", "The learned potential PET-OMat, screening and relaxations of candidate slabs, 3 runs (at most 128 atoms): from 94 s (1 face) to 4.8 min (13 faces) on 16 vCPUs, summing to 9.2 min.", "r²SCAN relaxation in a fixed cell, 6 runs (cell with vacuum, 5 steps): from 11 s (24 atoms, 12 k-points) to 41 s (96 atoms, 6 k-points) on 16 vCPUs (AMD EPYC), summing to 2.8 min.", "r²SCAN single point, 8 runs (cell with vacuum): from 9 s (24 atoms, 20 k-points) to 39 s (80 atoms, 12 k-points) on 16 vCPUs (AMD EPYC), summing to 2.8 min.", "r²SCAN single point, 4 runs: from 8 s (8 atoms, 108 k-points) to 13 s (16 atoms, 72 k-points) on 4 vCPUs (AMD EPYC), summing to 40 s.", "r²SCAN single point with band energies, 3 runs (cell with vacuum): from 25 s (40 atoms, 20 k-points, bands at 29 k-points) to 79 s (80 atoms, 12 k-points, bands at 20 k-points) on 16 vCPUs (AMD EPYC), summing to 2.8 min.", "r²SCAN single point with band energies, 2 runs (8 atoms, bands at 1 k-point): 4 s (54 k-points) and 5 s (81 k-points) on 4 vCPUs (AMD EPYC).", "HSE06 single point with band energies (8 atoms, 54 k-points, bands at 1 k-point): 8 s on 16 vCPUs (AMD EPYC).", "HSE06 single point, 3 runs (cell with vacuum): from 21 s (24 atoms, 6 k-points) to 84 s (64 atoms, 4 k-points) on 16 vCPUs (AMD EPYC), summing to 2.4 min.", "Together these used 5.5 vCPU-hours.", "These runs were for 3 cuts of its faces together."]}}